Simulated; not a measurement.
{"formula": "SrPd2SbAs", "space_group": "P4/nmm", "property": "band gap", "method": {"name": "HSE06, without phonons or spin–orbit coupling, but for the values that name the coupling", "program": "dft", "known_error": "In our tests HSE06 closed several narrow gaps, of up to 0.3 eV, and an optical one of 0.75 eV. A zero can also be false where the real crystal has a lower symmetry."}, "values": {"band_gap_eV": 0.0, "band_gap_with_spin_orbit_eV": 0.0}, "structure": {"origin_choice": 2, "cell": {"a": 4.596, "c": 10.307}, "sites": [["Sr", "2c", 0.25, 0.25, 0.2622], ["Pd", "2a", 0.75, 0.25, 0], ["Pd", "2c", 0.25, 0.25, 0.6075], ["Sb", "2c", 0.25, 0.25, 0.8653], ["As", "2b", 0.75, 0.25, 0.5]], "relaxed_in": "r²SCAN", "starting_structure": "a calculated one from the Open Quantum Materials Database"}, "ground_state": {"method": "r²SCAN", "program": "dft", "energy_above_hull_meV_per_atom": 0, "band_gap_eV": 0.0, "band_gap_with_spin_orbit_eV": 0.0, "magnetic_order": "none"}, "notes_on_the_results": {"notes": ["When HSE06 is made self-consistent with spin–orbit coupling, there is still no gap."]}, "run_times": {"this_property": ["HSE06 single point with band energies (10 atoms, 72 k-points, bands at 3 k-points): 27 s on 16 vCPUs (AMD EPYC).", "r²SCAN+SOC single point with band energies (10 atoms, 128 k-points, with a search for the band edges over many further k-points): 32 s on 16 vCPUs (AMD EPYC).", "HSE06+SOC single point with band energies (10 atoms, 72 k-points, bands at 2 k-points): 2.2 min on 32 vCPUs (AMD EPYC).", "Together these used 85 vCPU-minutes."]}}